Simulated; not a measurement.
{"formula": "CaPt3Ga6", "space_group": "P2_1/m", "property": "Bader charges", "method": {"name": "r²SCAN, with Bader's analysis of the density", "program": "our DFT code", "known_error": "In our tests on over 100 crystals, our DFT code's and VASP's mean charges of an element differed by 0.01 e in the median, and by about 0.3 e at most, in perchlorates, where our DFT code's match a calculation with all the electrons."}, "notes": ["Sites are numbered by element in the order of the structure's list, and are given only where an element's atoms differ by 0.05 e or more.", "A Bader charge is not an oxidation state: in a salt it's usually smaller, and in an alloy it also counts how the atoms share the space.", "Our own script averages the atoms' charges, and gives any maximum of the density on a bond between two like atoms of a non-metal or metalloid to those atoms.", "Electrons between the atoms, as in an electride, count as an atom's unless the density has a maximum there.", "The values leave out spin–orbit coupling."], "values": {"mean_charges_e": {"Ca": 1.42, "Pt": -1.37, "Ga": 0.45}, "charges_of_unlike_sites_e": {"Pt1": -1.36, "Pt2": -1.27, "Pt3": -1.49, "Ga1": 0.25, "Ga2": 0.64, "Ga3": 0.63, "Ga4": 0.58, "Ga5": 0.22, "Ga6": 0.37}, "mean_basin_volumes_Å3": {"Ca": 14.0, "Pt": 24.4, "Ga": 15.2}}, "structure": {"cell": {"a": 8.78, "b": 4.263, "c": 9.548, "beta": 93.12}, "sites": [["Ca", "2e", 0.0508, 0.25, 0.3017], ["Pt", "2e", 0.1737, 0.25, 0.8868], ["Pt", "2e", 0.3934, 0.25, 0.1566], ["Pt", "2e", 0.7216, 0.25, 0.4873], ["Ga", "2e", 0.1871, 0.25, 0.6185], ["Ga", "2e", 0.4285, 0.25, 0.426], ["Ga", "2e", 0.4627, 0.25, 0.9051], ["Ga", "2e", 0.6904, 0.25, 0.2174], ["Ga", "2e", 0.7114, 0.25, 0.7483], ["Ga", "2e", 0.8964, 0.25, 0.9722]], "relaxed_in": "r²SCAN", "starting_structure": "a calculated one from the Alexandria database"}, "ground_state": {"method": "r²SCAN", "program": "our DFT code", "energy_above_hull_meV_per_atom": 49, "magnetic_order": "none"}, "run_times": {"this_property": ["Our DFT code, r²SCAN single point with Bader charges (20 atoms, 252 k-points): 68 s on 16 vCPUs (Intel Xeon)."]}}